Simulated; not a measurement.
{"formula": "Sc2V3O8", "space_group": "P-1", "property": "a calculation that gave no result", "of": {"calculation": "a fit to the energies of spin orders", "settings": {"transition": "Néel"}}, "method": {"name": "a fit to the energies of spin orders, for the crystal as relaxed in r²SCAN+U (U = 1 eV on V)", "program": "The DFT code for the ground state"}, "notes": ["The remaining notes are on the crystal's structure and ground state.", "In our tests on oxides, the gap in r²SCAN with a U missed measured ones by 0.5 eV on average, and was about as often too wide as too narrow.", "r²SCAN+U can choose the wrong magnetic order, or give one to a crystal that really has none.", "With a U, an order of the d orbitals can distort a crystal far more than it really does."], "caution": "The crystal's structure or ground state is in some doubt; see the notes after the results.", "structure": {"cell": {"a": 4.981, "b": 5.753, "c": 6.01, "alpha": 118.35, "beta": 107.87, "gamma": 90.23}, "sites": [["Sc", "2i", 0.1648, 0.7305, 0.4632], ["V", "1a", 0, 0, 0], ["V", "2i", 0.4979, 0.7361, 0.0088], ["O", "2i", 0.0917, 0.1135, 0.7626], ["O", "2i", 0.0919, 0.6477, 0.7621], ["O", "2i", 0.4139, 0.6191, 0.2195], ["O", "2i", 0.4313, 0.1157, 0.2154]], "relaxed_in": "r²SCAN+U (U = 1 eV on V)", "starting_structure": "a calculated one from the Alexandria database"}, "ground_state": {"method": "r²SCAN+U", "program": "dft", "energy_above_hull_meV_per_atom": 9, "magnetic_order": "antiferromagnetic", "kind_of_order_is_decided_in_this_method": false}, "notes_on_the_results": {"notes": ["The calculation in r²SCAN+U (U = 1 eV on V) gave no ordering temperature. The couplings were to be fitted to the energies of collinear orders. 15 runs were made, in cells of up to 52 atoms, of which 4 are left out, for moments that changed their sizes or directions. The k-meshes have 16 to 40 points. That leaves too few to fix the couplings, so there are no values. Spins that turn over or change size with their order don't follow a Heisenberg model.", "The remaining notes are on the crystal's structure and ground state.", "The crystal's relaxation began in space group C2/m with 13 atoms in the primitive cell, and didn't keep that symmetry.", "The magnetic order is undecided, since an order in a larger cell might lie lower by a rougher run, and the search that included it couldn't be completed.", "Against the structure on which the magnetic orders were first compared, the lowest one's relaxation shifts atoms by up to 0.06 Å."]}, "run_times": {"this_calculation": ["r²SCAN+U single point, 15 runs (spin-polarised): from 24 s (26 atoms, 40 k-points) to 2.3 min (52 atoms, 16 k-points) on 16 vCPUs, summing to 17 min."]}}